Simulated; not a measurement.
{"film": "amorphous In–Zn oxide (In:Zn = 1:2)", "defect": "one H in an oxygen vacancy", "method": "Plane-wave PAW DFT in VASP 6.6.1, with the potentials In_d, Ga_d_GW, Zn, O and H, at 450 eV, in a periodic amorphous cell of about 72 metal atoms, made self-consistent at the one k-point (¼, ¼, ¼). Each run begins with a rough one in PBEsol, which in a charged cell gives a BRMIX warning, as it starts from neutral atoms. Every run is a single point at a structure that r²SCAN relaxed in our DFT code, in a cell that a learned potential had quenched. A defect's structure is a minimum from a search about one site. It needn't be the lowest there, nor its charge the stable one. The cell has one defect for about 100 O, and a uniform background cancels any charge. Its O are matched to the perfect film's by the least movement, which also names any vacant site, and a distance from the defect is from the nearest of that site and its H. r²SCAN and LAK are meta-GGAs, and HSE06 is a screened hybrid. A quadrupole coupling, as NMR sees it, is C_Q = eQV_zz/h, where V_zz is the largest principal value in size of the electric field gradient at the nucleus, with the atoms at rest and no spin. η is that tensor's asymmetry, from 0 to 1, and near 1 the sign of C_Q means little. Q is 2.85783 for ²H, −25.58 for ¹⁷O, 772 for ¹¹⁵In, 107 for ⁷¹Ga and 122 for ⁶⁷Zn, in mb (Pyykkö, Mol. Phys. 116, 1328, 2018), the last good to 8%. The cores are frozen, so their polarisation is left out. The atoms described are any H, any hydroxyl's O, the nearest metal to any H on metal and, where electrons are trapped, the nearby metal or pair of metals whose spheres gain most s electrons in r²SCAN. Beside an H, those must also match the metals that hold the electrons in our DFT code. If that leaves no O or no metal, the most changed one is added, which is that within 4 Å whose 1s level the defect moves most, up or down. In, Ga and Zn count as bonded to O within 2.65, 2.35 and 2.5 Å, and to H within 2.45, 2.2 and 2.25, and H to O within 1.3.", "film's_making": "The film is modelled by 7 cubic, periodic and stoichiometric cells of 156 atoms, with no surface and no hydrogen of their own. A learned potential cooled each from a melt, at 10 K/ps from 1,900 to 700 K, at no pressure. 1 more of this film's cells was dropped for beginning to crystallise. r²SCAN relaxed the cells to zero pressure, though a cube keeps a shear stress of about 1 GPa, and aged them: it put a vacancy (neutral, and +2) or a proton at each O, or a hydride beside each metal atom, relaxed, undid that and relaxed again, and kept any form that was over 0.04 eV lower with no O–O or metal–metal bond. A wider search can still find lower ones. A sputtered or ALD film isn't made so, and its structure may differ.", "known_errors": "Against PySCF's r²SCAN with all electrons in 11 small molecules, the gradients at In, Ga and Zn were on average 10 to 12% too small with the usual potentials, and 2 to 4% with semicore ones, which free the next s and p shells. With either they were about 4% too small at O, and 3% too large at H. In four cells of amorphous InGaZnO₄, semicore potentials raised In's by 10%, Ga's by 9% and Zn's by 4%. No value here is corrected for that. In five defects' cells with the usual potentials, a cutoff of 600 eV or four k-points moved an element's in r²SCAN by under 1% on average. No larger cell was tried, and no second code has repeated a film.", "lab_check": "Against seven measured couplings of Zn, Ga and O in crystalline oxides and hydroxides, r²SCAN's median miss was 20%, which misses our bar of 15%, LAK's 20% and HSE06's 18%. r²SCAN's were 20 to 26% too small at three Ga, 43% at the one Zn, and up to 17% too large at three O. With semicore potentials, which we tried afterwards, its median miss was 18%. We found none at In or H, or in a film.", "series": "Quadrupole couplings: single H atoms in oxygen vacancies in amorphous In–Zn oxide (In:Zn = 1:2)", "cell": {"name": "cell 2, site 94", "atoms_with_no_defect": "In24 Zn48 O84", "side_Å": 12.53, "film's_density_g/cm³": 6.17}, "charge": "−1", "hydrogen_is": "H on metal", "metals_about_the_vacant_site_in_the_perfect_film": "InZn3", "atoms_within_4_Å_of_the_defect_or_described_below,_by_their_numbers_in_this_cell,_xyz_in_Å": "the vacant site: -0.10 0.58 1.07; H 155: 0.00 0.00 0.00; Zn 34: 0.17 1.46 -0.62; Zn 28: 1.43 -0.89 -0.14; In 23: -1.72 -0.02 1.90; Zn 26: -0.57 2.35 2.43; O 73: 0.11 3.03 0.63; O 130: 0.55 -2.17 -1.41; O 108: -1.73 -1.98 0.86; Zn 29: -1.25 -1.63 -1.94; O 86: 2.68 0.42 -0.95; O 115: -1.66 1.96 -1.40; O 111: 2.02 -1.34 1.72; O 107: -0.65 -1.23 3.42; O 145: 0.75 1.84 -2.44; O 84: 0.78 2.69 3.78; O 127: -1.03 -0.36 -3.42; Zn 30: -3.29 1.19 -0.85; Zn 67: 3.31 0.07 2.13; O 98: -2.40 2.87 2.67; Zn 69: 2.18 0.62 -2.91; O 135: -3.74 0.05 0.70; Zn 47: -0.03 -3.74 -0.31; Zn 65: -1.08 1.67 -3.31; In 11: 1.33 -1.59 4.03; O 88: 3.48 2.00 2.04; In 1: -1.46 3.90 -0.67", "about_this_form": ["In r²SCAN this form's highest filled level lies over the conduction edge or within 0.3 eV of it, so in a larger cell the band may take its electrons.", "Its H is bonded as at charge +1, and metals nearby trap the two further electrons. Except in Ga-rich films with no In, such forms nearly always lie over their site's form at +1 in HSE06, even with the Fermi level at the conduction edge."], "nuclei": [{"nucleus": "²H of atom 155", "is": "an H on metal", "neighbours_(and_how_many_O_each_metal_has)": "Zn at 1.60 Å (3 O), Zn at 1.69 Å (3 O); nearest O at 2.65 and 2.76 Å", "C_Q_MHz": {"r²SCAN": 0.057, "LAK": 0.059, "HSE06": 0.059}, "η": {"r²SCAN": 0.77, "LAK": 0.78, "HSE06": 0.76}}, {"nucleus": "¹⁷O of atom 98", "is": "the most changed O within 4 Å", "neighbours_(and_how_many_O_each_metal_has)": "Zn at 1.90 Å (4 O), Zn at 1.91 Å (4 O), Zn at 1.93 Å (3 O)", "from_the_defect_Å": 3.62, "in_the_perfect_film": "Zn at 1.96 Å (4 O), Zn at 2.00 Å (4 O), Zn at 2.04 Å (4 O), In at 2.30 Å (6 O)", "moved_from_there_Å": 0.82, "in_the_perfect_film_in_r²SCAN": {"C_Q_MHz": 4.77, "η": 0.62}, "C_Q_MHz": {"r²SCAN": 4.93, "LAK": 4.64, "HSE06": 5.1}, "η": {"r²SCAN": 0.4, "LAK": 0.41, "HSE06": 0.46}}, {"nucleus": "⁶⁷Zn of atom 34", "is": "the nearest metal to an H on metal", "neighbours": "O at 1.95, 2.00 and 2.06 Å; H at 1.60 Å; nearest metal Zn at 2.71 Å", "from_the_defect_Å": 1.6, "in_the_perfect_film": "O at 1.88, 1.89, 2.06 and 2.07 Å; nearest metal Zn at 2.71 Å", "moved_from_there_Å": 0.23, "in_the_perfect_film_in_r²SCAN": {"C_Q_MHz": -31.8, "η": 0.32}, "C_Q_MHz": {"r²SCAN": 21.9, "LAK": 22.5, "HSE06": 22.8}, "η": {"r²SCAN": 0.66, "LAK": 0.65, "HSE06": 0.65}}, {"nucleus": "¹¹⁵In of atom 23", "is": "a metal with a share of the trapped electrons", "neighbours": "O at 2.22, 2.22, 2.35 and 2.43 Å; nearest metal Zn at 2.69 Å", "from_the_defect_Å": 1.93, "in_the_perfect_film": "O at 2.12, 2.12, 2.14, 2.27, 2.30 and 2.33 Å; nearest metal Zn at 2.91 Å", "moved_from_there_Å": 0.17, "s_electrons_gained_in_r²SCAN": 0.25, "in_the_perfect_film_in_r²SCAN": {"C_Q_MHz": -158, "η": 0.57}, "C_Q_MHz": {"r²SCAN": -276, "LAK": -294, "HSE06": -298}, "η": {"r²SCAN": 0.82, "LAK": 0.74, "HSE06": 0.76}}], "other_atoms_within_4_Å": {"columns": "the atom (and its neighbours), its distance from the defect in Å, C_Q in MHz in the perfect film in r²SCAN, the same here in r²SCAN, LAK and HSE06, and η here in r²SCAN", "rows": ["Zn 28 (3 O and 1 H, was 4 O) 1.69 -10.4 11.3 11.3 11.2 0.46", "Zn 26 (3 O, was 4 O) 2.28 26.3 22.5 21.8 21.5 0.86", "O 73 (InZn3) 2.49 1.52 -0.76 0.75 -0.72 0.87", "O 130 (Zn4) 2.65 2.83 -2.42 -2.40 -2.48 0.84", "O 108 (In3, was In3Zn) 2.76 -2.03 1.50 1.36 -1.60 0.89", "Zn 29 (3 O) 2.83 48.0 45.5 46.6 45.9 0.29", "O 86 (Zn4) 2.88 -2.89 1.91 1.88 1.94 0.77", "O 115 (InZn3) 2.93 -3.34 -2.53 -2.46 -2.68 0.62", "O 111 (InZn3) 2.93 2.21 2.36 2.24 2.46 0.70", "O 107 (In4) 3.02 2.33 1.84 1.69 2.24 0.59", "O 145 (InZn3) 3.15 2.32 1.49 1.50 -1.66 0.99", "O 84 (In2Zn2) 3.54 -2.02 -1.66 -1.49 -1.75 0.14", "O 127 (Zn4) 3.59 2.39 2.20 2.12 2.24 0.37", "Zn 30 (4 O) 3.60 -23.1 22.5 23.0 22.9 0.71", "Zn 67 (4 O) 3.60 25.0 29.3 29.6 29.9 0.45", "Zn 69 (4 O) 3.69 -23.3 -19.9 -20.2 -20.7 0.65", "O 135 (In3Zn2, was In2Zn2) 3.70 2.19 -1.85 -1.75 -1.94 0.24", "Zn 47 (4 O, was 5 O) 3.75 16.9 34.2 34.9 34.4 0.33", "Zn 65 (5 O) 3.86 11.8 -14.2 -14.5 -14.6 0.93", "In 11 (6 O) 3.93 -147 -218 -216 -230 0.89", "O 88 (In2Zn2) 3.97 3.36 3.85 3.57 4.03 0.44", "In 1 (5 O) 3.98 150 -181 -179 -191 0.85"]}, "run_times": ["r²SCAN ground state, with core levels and field gradients, in VASP, 2 runs (156 atoms): 508 to 692 s each on 16 vCPUs (AMD EPYC).", "LAK ground state, with core levels and field gradients, in VASP (156 atoms): 769 s on 16 vCPUs (AMD EPYC).", "HSE06 ground state, with core levels and field gradients, in VASP (156 atoms): 2,273 s on 16 vCPUs (AMD EPYC)."]}